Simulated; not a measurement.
{"formula": "Y5BiTe5", "space_group": "C2/m", "property": "surface energy and work function", "of": {"face": "(0 1 0)", "termination": "Y5BiTe5, with Y5BiTe5 at 3.08 Å beneath it as cut"}, "method": {"name": "r²SCAN+rVV10 on a slab", "program": "dft", "known_error": "In our r²SCAN tests, work functions were 0.2 eV too low on average and up to 0.7 (37 faces of 16 crystals), and five elements' mean surface energies within 21% of measurement; compounds' are untested."}, "notes": ["The surface stress is rough: in our test on one face of a metal, it went from 0.8 to 1.9 N/m with the mesh and the thickness.", "The cut breaks 7.1 Y–Te (3.08 Å) and 1.8 Y–Bi (3.08 Å) bonds per nm², for the two new faces together.", "The slab is bare and stoichiometric. A learned potential (PET-OMat) chose its cut and starting positions, from which r²SCAN+rVV10 relaxed it. A reconstruction may have been missed, and no other thickness was tried.", "The values leave out spin–orbit coupling."], "values": {"surface_energy_J_per_m2": 0.53, "work_function_eV": 3.35, "tensile_surface_stress_averaged_over_directions_N_per_m": 0.9, "outer_atoms_move_out_from_slab_middle_A": {"Te": {"least": 0.12, "greatest": 0.35}, "Y": -0.22, "Bi": 0.3}}, "structure": {"cell": {"a": 13.718, "b": 6.167, "c": 8.665, "beta": 108.27}, "sites": [["Y", "2a", 0, 0, 0], ["Y", "4i", 0.3347, 0, 0.1717], ["Y", "4i", 0.3351, 0, 0.6639], ["Bi", "2b", 0, 0.5, 0], ["Te", "2d", 0, 0.5, 0.5], ["Te", "4i", 0.1629, 0, 0.3372], ["Te", "4i", 0.1663, 0, 0.83]], "relaxed_in": "r²SCAN+rVV10", "starting_structure": "a calculated one from the Alexandria database", "slab": {"atoms": 44, "thickness_A": 12.3, "surface_cell": {"a": 8.67, "b": 13.72, "gamma": 71.7}}}, "ground_state": {"method": "r²SCAN+rVV10", "program": "dft", "energy_above_hull_meV_per_atom": 8, "magnetic_order": "none"}, "run_times": {"this_property": ["The learned potential PET-OMat, first guess at the structure, which DFT may not use (11 atoms): 8 s on 4 vCPUs (AMD EPYC).", "The learned potential PET-OMat, screening and relaxations of candidate slabs, 3 runs (at most 112 atoms): from 39 s (1 face) to 3.3 min (15 faces) on 16 vCPUs, summing to 4.9 min.", "r²SCAN+rVV10 relaxation in a fixed cell, 4 runs (cell with vacuum): from 42 s (44 atoms, 15 k-points, 4 steps) to 73 s (44 atoms, 20 k-points, 4 steps) on 16 vCPUs (AMD EPYC), summing to 4.0 min.", "r²SCAN+rVV10 single point, 8 runs: from 33 s (22 atoms, 81 k-points, cell with vacuum) to 1.8 min (44 atoms, 40 k-points, cell with vacuum) on 16 vCPUs, summing to 8.3 min.", "Together these used 4.6 vCPU-hours.", "These runs were for 4 cuts of its faces together."]}}